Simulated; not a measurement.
{"formula": "CaMnO2Cl", "space_group": "C2/m", "property": "effective masses", "method": {"name": "r²SCAN+U without spin–orbit coupling or phonons, as the bare bands' conductivity masses, averaged over each edge's carriers at 300 K", "program": "The DFT code and BoltzTraP2 26.3.1"}, "notes": ["A carrier's mass is the harmonic mean over directions.", "The distance to the next band is the least at one k-point, among the states within 0.1 eV of the edge.", "The moments are held in their order, which a real crystal may have lost at 300 K. Another order, even of nearly the same energy, can halve or double a heavy mass.", "Values are capped at 50 mₑ. A heavier mass is only rough, and the interpolation's noise can make it far too light.", "These masses can depend strongly on the U, and with the same U two codes differed by a quarter in one of our tests. Real carriers in such a crystal may hop as small polarons, which are left out.", "Coordinates of k are in the reciprocal axes of the conventional cell.", "The remaining notes are on the crystal's structure and ground state.", "In our tests on oxides, the gap in r²SCAN with a U missed measured ones by 0.5 eV on average, and was about as often too wide as too narrow.", "r²SCAN+U can choose the wrong magnetic order, or give one to a crystal that really has none."], "caution": "Some of these results are doubtful; see the notes after them.", "values": {"electron_mass_mₑ": 1.2, "electron_masses_by_direction_mₑ": {"along b": 0.46, "at 4° from a": 3.5, "at 4° from the normal to the ab plane": 20}, "electron_density_of_states_mass_mₑ": 2.4, "effective_density_of_conduction_states_at_300_K_per_cm3": 9.1e+19, "conduction_bottom_at": "zone-boundary point k = (1, 0, −0.5)", "distance_to_the_next_conduction_band_of_its_spin_eV": 2.25, "hole_mass_mₑ": 6.2, "hole_masses_by_direction_mₑ": {"along b": 2.4, "at 3° from [101]": 17, "at 9° from [10−1]": "over 50"}, "hole_density_of_states_mass_mₑ": 16, "effective_density_of_valence_states_at_300_K_per_cm3": 1.7e+21, "valence_top_at": "near k = (0, 0.14, 0.5)", "distance_to_the_next_valence_band_of_its_spin_eV": 0.5}, "structure": {"cell": {"a": 9.826, "b": 3.803, "c": 8.922, "beta": 103.35}, "sites": [["Ca", "4i", 0.1034, 0, 0.2939], ["Mn", "4i", 0.3525, 0, 0.9755], ["O", "4i", 0.1947, 0, 0.0682], ["O", "4i", 0.4746, 0, 0.8424], ["Cl", "4i", 0.1641, 0, 0.6212]], "relaxed_in": "r²SCAN+U (U = 1.7 eV on Mn)", "starting_structure": "a calculated one, made by putting other elements into a structure from the Materials Project or the Crystallography Open Database and relaxing it with the learned potential PET-OMat"}, "ground_state": {"method": "r²SCAN+U", "program": "dft", "energy_above_hull_meV_per_atom": 13, "magnetic_order": "antiferromagnetic"}, "notes_on_the_results": {"notes": ["Holes, whose edge lies at a point near k = (0, 0.14, 0.5): 2.40 mₑ along b, 16.7 at 3° from [101] and 180 at 9° from [10−1], with a harmonic mean of 6.23. Their density-of-states mass, with all bands and valleys, is 16.4 mₑ. At the edge's own wavevector, the next band of its spin lies 1.01 eV lower. Among the states within 0.1 eV of the edge, that vertical distance falls to about 0.50 eV.", "The gap of these bands, 1.52 eV, is well under HSE06's, 2.91, but HSE06 can overstate the gaps of such compounds, so either may be the nearer."], "on_the_method": {"known_error": "We have no test on magnets or on bands as narrow as its holes', whose masses depend strongly on the functional and the U, and whose real carriers often hop as small polarons."}}, "run_times": {"this_property": ["r²SCAN+U single point with band energies, 5 runs (10 atoms, 240 k-points, spin-polarised): from 28 s (bands at 112 k-points) to 40 s (bands at 320 k-points) on 16 vCPUs (AMD EPYC), summing to 3.0 min.", "BoltzTraP2, band interpolation and Boltzmann transport (10 atoms, 4 bands, 627 irreducible k-points): 7 s on 4 vCPUs (AMD EPYC).", "Together these used 48 vCPU-minutes."]}}